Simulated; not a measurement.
{"material": "amorphous SiO₂/largely crystalline HfO₂ with an oxide layer of Lu, at 3.6×10¹⁴ cations/cm²", "family": "thinner and thicker dipole layers between amorphous silica and largely crystalline hafnia", "design": {"dopant": "Lu", "codopant": null, "share": 50, "cations": 4}, "added_cations_1e14_per_cm2": {"Lu": 3.63}, "method": "Learned potentials made this structure. NEP89 quenched the two films, and PET-MAD relaxed them, and then, with every mass set to 25 u, melted the middle of the stack at 5000 K, held it at 3200 K for 4.5 ps, cooled it to 1400 K in 9 ps and then to 100 K, and relaxed it. r²SCAN at 500 eV (PAW, Γ point, dipole correction) then relaxed it for up to 12 steps, towards 0.12 eV/Å. Atoms tagged 0 stayed where the potentials put them, and those tagged 2 moved as one body. The undoped stacks' and crystalline oxides' values were calculated beforehand in the DFT code, with the same PAW files. A threshold shift is the vacuum step of a blank, which is the same stack with a layer of HfO₂, less this stack's. The blank's layer has as many cations as this one. What HSE06 adds to the blank is taken from a blank with eight. No cell was tested for whether bonds still join the silica to the hafnia.", "check_against_measurements": "At this dose the method failed its check. With La, Al and Y, mean shifts from the blank were 0.165 V off, where predicting no shift gives 0.166, though the three came out in the measured order. From the stack with no layer, which wasn't the check's zero, they were 0.05 V off. The measured values were interpolated or scaled from other doses, and the other elements and quantities are unchecked at this one. No measured shift was compared for Lu.", "limits": "There is no silicon channel, gate metal or fixed charge, and the layer was put at the interface by hand. The potentials have no explicit long-range electrostatics. PET-MAD's energies favour large dipoles more than r²SCAN's do, so it probably exaggerates differences between layers. The slab's free faces can set its gap. The melt's height is fixed by an assumed volume for each oxide, which the added thickness mostly repeats.", "note": "This is one small glass. Its step scatters from glass to glass by 0.6 to 1.2 V, depending on the layer, so only the mean of many is a prediction. A state's shares are as the DFT code divides it among the atoms, and another division would give other shares.", "zero_of_the_shifts": "The blank only adds HfO₂ to HfO₂, which should shift nothing, yet its vacuum step lies 0.21 ± 0.05 V from that of the stack with no layer, for an unknown cause. So the zero of these shifts is unsure by about that much, and those from the blank were mostly more negative than the measured ones. This layer's mean shift is negative from the blank and positive from the stack with no layer, so the calculation doesn't show which way it moves a threshold.", "threshold_shift_of_all_cells_V": {"mean": -0.047, "standard_error": 0.087, "cells": 128, "mean_from_the_stack_with_no_layer": 0.166}, "r2SCAN": {"vacuum_step_hafnia_less_silica_eV": -1.684, "slab_gap_eV": 3.836, "highest_filled_state_shares": {"O": 0.91, "Si": 0.02, "Hf": 0.0, "Lu": 0.07}, "lowest_empty_state_shares": {"O": 0.39, "Si": 0.0, "Hf": 0.61, "Lu": 0.0}, "threshold_shift_V": 0.462, "largest_force_left_eV_per_angstrom": 0.091, "dopants": {"Lu": {"effective_coordination_number": 5.26, "oxygen_bond_angstrom": 2.189, "share_of_its_oxygens_on_Si": 0.41, "share_of_its_oxygens_on_Hf": 0.77}}, "Si_O_Si_bridges": 43, "oxygens_on_one_Si": 10, "O_O_bonds": 0}, "structure_from_the_learned_potentials": {"cell_angstrom": [10.5, 10.5, 28.0], "elements": "O O Si O Si O Si O O O O Si O Si O O Si O O O O O O Si O O O O Si O O O Si Si Si O O Si O O Si O Si O O Si Si O O Si O Si Si O Si Si O O O O O O O O O O O Si O O Si Si Hf O O Hf O Hf Hf O O O O O O Hf O Hf O O O O O Hf Hf O Hf Hf O O Hf Hf O O Hf Hf Hf O O Hf O Hf O O O O O O Hf Hf O O O Hf O Hf O O O O O O O O O O O O Hf O O O Hf Hf Lu O O O O Lu Lu Lu O O", "tags": "1110001100010010101011111100111101111010010011000101000010111001101101012222221122122222112122221221112112112121112222121212112111211111211211211111111111", "positions_angstrom": [[7.447, 2.911, 10.459], [2.98, 5.202, 10.257], [7.973, 6.009, 12.152], [10.055, 2.446, 9.082], [4.059, 4.326, 6.132], [10.076, 6.903, 7.923], [4.262, 5.111, 11.255], [6.154, 0.577, 10.402], [9.13, 8.247, 6.045], [6.52, 6.773, 7.886], [8.006, 0.011, 5.977], [5.192, 9.818, 10.669], [5.602, 4.932, 6.066], [1.937, 6.441, 5.824], [0.676, 7.451, 9.87], [5.473, 0.71, 6.714], [4.353, 3.73, 14.124], [7.048, 4.171, 8.118], [4.138, 4.134, 12.576], [9.766, 10.467, 7.83], [8.765, 0.617, 10.364], [5.682, 8.392, 10.064], [3.78, 10.357, 10.12], [2.956, 1.162, 9.591], [5.268, 4.376, 10.167], [7.036, 6.931, 13.055], [3.003, 5.303, 5.286], [2.064, 6.485, 7.449], [10.19, 1.15, 14.207], [4.668, 4.971, 15.112], [1.356, 4.026, 8.733], [1.038, 5.449, 14.813], [3.913, 1.186, 6.558], [9.628, 6.782, 10.1], [6.837, 4.269, 9.806], [2.371, 1.576, 12.66], [8.265, 4.602, 12.874], [9.46, 9.825, 6.34], [7.348, 5.553, 10.655], [7.665, 1.368, 8.171], [1.809, 9.397, 6.081], [8.31, 7.686, 9.54], [6.841, 5.403, 7.063], [6.835, 9.361, 8.09], [9.358, 6.786, 11.71], [0.15, 3.771, 9.768], [6.793, 7.977, 8.945], [0.389, 10.054, 5.556], [3.007, 0.001, 5.848], [2.577, 1.457, 14.272], [3.948, 2.685, 5.839], [2.923, 4.096, 9.071], [1.074, 7.456, 8.284], [0.328, 6.162, 5.519], [9.141, 1.09, 8.846], [9.542, 6.713, 6.397], [3.852, 0.496, 14.614], [3.537, 4.511, 7.612], [3.345, 2.711, 9.898], [2.926, 1.243, 16.948], [9.772, 5.124, 9.8], [3.166, 1.264, 8.004], [1.465, 8.93, 7.644], [0.625, 3.218, 11.253], [4.519, 6.567, 11.789], [2.218, 7.992, 5.319], [10.403, 0.997, 12.586], [7.447, 1.371, 10.952], [8.254, 5.712, 6.283], [1.499, 0.917, 10.3], [6.946, 0.243, 7.22], [1.062, 1.699, 11.668], [9.87, 8.821, 22.277], [2.866, 2.323, 20.708], [8.115, 4.727, 22.704], [8.119, 0.913, 21.189], [9.865, 2.326, 20.705], [4.617, 0.913, 21.192], [4.574, 5.399, 17.112], [4.622, 6.726, 18.928], [2.867, 7.571, 20.692], [1.118, 9.965, 22.709], [5.892, 9.488, 17.889], [8.121, 9.97, 22.71], [9.869, 5.044, 20.889], [6.369, 8.822, 22.281], [6.367, 10.298, 20.9], [1.12, 6.159, 21.172], [9.751, 5.862, 17.072], [6.03, 4.094, 17.744], [4.615, 9.969, 22.714], [8.134, 6.389, 19.076], [9.873, 7.572, 20.689], [2.869, 3.577, 22.29], [6.368, 3.58, 22.285], [8.116, 2.284, 22.661], [2.78, 2.405, 18.535], [9.867, 3.578, 22.287], [9.87, 10.298, 20.893], [6.397, 6.55, 16.99], [4.622, 0.067, 16.763], [7.839, 5.11, 17.446], [4.62, 2.282, 22.665], [3.413, 4.128, 18.037], [6.561, 7.803, 18.571], [1.118, 0.912, 21.187], [9.837, 2.103, 18.574], [0.526, 8.283, 16.401], [1.118, 7.523, 22.648], [10.045, 7.495, 18.358], [1.119, 4.721, 22.705], [1.811, 7.161, 15.345], [5.61, 2.626, 14.146], [3.012, 2.962, 14.709], [6.368, 5.045, 20.884], [8.121, 7.529, 22.643], [6.364, 2.324, 20.705], [2.87, 5.042, 20.891], [2.671, 7.674, 18.621], [8.119, 6.162, 21.17], [3.208, 7.891, 14.287], [4.62, 4.726, 22.706], [8.334, 3.494, 18.554], [2.868, 8.82, 22.28], [1.153, 1.202, 19.089], [5.701, 0.554, 13.697], [1.114, 2.278, 22.662], [2.886, 6.558, 16.89], [6.325, 1.382, 16.824], [5.172, 9.642, 12.32], [6.37, 7.574, 20.691], [1.006, 8.887, 18.823], [1.166, 6.352, 19.066], [1.19, 0.758, 14.882], [0.655, 3.248, 17.466], [8.03, 1.02, 19.047], [4.622, 7.528, 22.643], [6.088, 9.878, 15.171], [6.492, 2.321, 18.577], [2.868, 10.296, 20.896], [9.816, 0.72, 17.172], [4.604, 1.404, 18.95], [4.619, 6.16, 21.17], [10.449, 4.271, 15.891], [7.877, 3.066, 14.016], [7.305, 1.331, 12.579], [8.369, 4.118, 15.795], [8.838, 0.477, 14.733], [3.251, 9.195, 17.356], [7.914, 10.341, 16.685], [1.237, 10.251, 17.178], [5.101, 7.637, 13.355], [8.383, 8.616, 17.892], [10.08, 2.757, 14.482]]}, "structure_after_r2SCAN": {"cell_angstrom": [10.5, 10.5, 28.0], "elements": "O O Si O Si O Si O O O O Si O Si O O Si O O O O O O Si O O O O Si O O O Si Si Si O O Si O O Si O Si O O Si Si O O Si O Si Si O Si Si O O O O O O O O O O O Si O O Si Si Hf O O Hf O Hf Hf O O O O O O Hf O Hf O O O O O Hf Hf O Hf Hf O O Hf Hf O O Hf Hf Hf O O Hf O Hf O O O O O O Hf Hf O O O Hf O Hf O O O O O O O O O O O O Hf O O O Hf Hf Lu O O O O Lu Lu Lu O O", "tags": "1110001100010010101011111100111101111010010011000101000010111001101101012222221122122222112122221221112112112121112222121212112111211111211211211111111111", "positions_angstrom": [[7.398, 2.923, 10.428], [2.936, 5.222, 10.235], [8.041, 5.916, 12.123], [10.055, 2.446, 9.082], [4.059, 4.326, 6.132], [10.076, 6.903, 7.923], [4.264, 5.209, 11.166], [6.198, 0.594, 10.443], [9.13, 8.247, 6.045], [6.52, 6.773, 7.886], [8.006, 0.011, 5.977], [5.242, 9.832, 10.702], [5.602, 4.932, 6.066], [1.937, 6.441, 5.824], [0.678, 7.459, 9.864], [5.473, 0.71, 6.714], [4.507, 3.929, 14.054], [7.048, 4.171, 8.118], [4.254, 4.255, 12.498], [9.766, 10.467, 7.83], [8.792, 0.643, 10.376], [5.704, 8.413, 10.071], [3.837, 10.392, 10.153], [3.014, 1.184, 9.595], [5.246, 4.498, 10.049], [7.112, 6.805, 13.07], [3.003, 5.303, 5.286], [2.064, 6.485, 7.449], [10.395, 1.418, 14.196], [4.836, 5.246, 14.963], [1.377, 3.984, 8.688], [1.319, 5.72, 14.692], [3.913, 1.186, 6.558], [9.633, 6.78, 10.064], [6.822, 4.283, 9.777], [2.505, 1.764, 12.62], [8.376, 4.49, 12.769], [9.46, 9.825, 6.34], [7.36, 5.541, 10.642], [7.665, 1.368, 8.171], [1.809, 9.397, 6.081], [8.311, 7.689, 9.53], [6.841, 5.403, 7.063], [6.835, 9.361, 8.09], [9.377, 6.759, 11.674], [0.165, 3.783, 9.726], [6.793, 7.977, 8.945], [0.389, 10.054, 5.556], [3.007, 0.001, 5.848], [2.737, 1.688, 14.228], [3.948, 2.685, 5.839], [2.931, 4.098, 9.063], [1.074, 7.456, 8.284], [0.328, 6.162, 5.519], [9.141, 1.09, 8.846], [9.542, 6.713, 6.397], [3.983, 0.713, 14.582], [3.537, 4.511, 7.612], [3.416, 2.732, 9.889], [3.174, 1.613, 16.87], [9.78, 5.128, 9.741], [3.166, 1.264, 8.004], [1.465, 8.93, 7.644], [0.692, 3.3, 11.212], [4.502, 6.677, 11.676], [2.218, 7.992, 5.319], [10.539, 1.123, 12.598], [7.486, 1.412, 10.966], [8.254, 5.712, 6.283], [1.562, 0.968, 10.312], [6.946, 0.243, 7.22], [1.173, 1.811, 11.651], [10.159, 9.19, 22.172], [3.156, 2.693, 20.603], [8.404, 5.097, 22.598], [8.408, 1.283, 21.083], [10.154, 2.695, 20.6], [4.906, 1.283, 21.086], [4.852, 5.762, 16.976], [4.911, 7.064, 18.823], [3.156, 7.941, 20.587], [1.407, 10.335, 22.604], [6.2, 9.878, 17.889], [8.41, 10.339, 22.604], [10.158, 5.414, 20.784], [6.658, 9.192, 22.176], [6.656, 10.668, 20.794], [1.409, 6.529, 21.066], [10.052, 6.193, 16.936], [6.321, 4.485, 17.607], [4.904, 10.339, 22.609], [8.409, 6.723, 18.964], [10.162, 7.941, 20.584], [3.158, 3.946, 22.185], [6.657, 3.95, 22.18], [8.405, 2.653, 22.556], [3.027, 2.795, 18.421], [10.156, 3.948, 22.182], [10.159, 10.668, 20.788], [6.665, 6.928, 16.847], [4.903, 0.465, 16.785], [8.13, 5.484, 17.293], [4.909, 2.651, 22.56], [3.727, 4.496, 17.934], [6.841, 8.141, 18.468], [1.407, 1.282, 21.082], [10.12, 2.475, 18.474], [0.793, 8.614, 16.362], [1.407, 7.893, 22.542], [10.341, 7.831, 18.235], [1.408, 5.091, 22.6], [2.004, 7.451, 15.264], [5.724, 2.798, 14.106], [3.149, 3.204, 14.654], [6.657, 5.415, 20.778], [8.41, 7.899, 22.538], [6.652, 2.694, 20.6], [3.159, 5.412, 20.786], [2.958, 8.016, 18.525], [8.408, 6.532, 21.064], [3.376, 8.17, 14.207], [4.909, 5.096, 22.6], [8.622, 3.872, 18.423], [3.157, 9.19, 22.174], [1.428, 1.558, 18.996], [5.781, 0.67, 13.64], [1.403, 2.648, 22.557], [3.167, 6.922, 16.782], [6.63, 1.801, 16.751], [5.283, 9.651, 12.349], [6.659, 7.944, 20.586], [1.29, 9.223, 18.758], [1.449, 6.689, 18.961], [1.374, 0.981, 14.87], [0.959, 3.602, 17.376], [8.306, 1.4, 18.943], [4.911, 7.898, 22.538], [6.306, 10.239, 15.213], [6.779, 2.74, 18.482], [3.157, 10.666, 20.791], [10.099, 1.073, 17.102], [4.881, 1.774, 18.821], [4.908, 6.53, 21.065], [10.72, 4.562, 15.762], [8.011, 3.109, 14.134], [7.393, 1.409, 12.588], [8.64, 4.442, 15.677], [8.991, 0.885, 14.745], [3.557, 9.571, 17.339], [8.161, 10.713, 16.708], [1.521, 10.602, 17.13], [5.196, 7.587, 13.297], [8.662, 8.944, 17.812], [10.364, 3.026, 14.419]]}, "run_times": ["melt and quench of 2 cells with the learned potential PET-MAD, 64 runs (154 atoms): 1,735 to 4,875 s each on 4 vCPUs (AMD EPYC, Intel Xeon).", "r²SCAN relaxation, 128 runs (154 atoms): 93 to 988 s each on 16 vCPUs (AMD EPYC, Intel Xeon).", "HSE06 single point, 4 runs (154 atoms): 385 to 633 s each on 16 vCPUs (AMD EPYC, Intel Xeon)."]}